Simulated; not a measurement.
{"formula": "TiPtZn", "space_group": "P6_3/mmc", "property": "optical response and colour of a metal", "method": {"name": "r²SCAN", "program": "dft", "known_error": "In our tests on 21 metals, its reflectance near 633 nm missed the measured one by 4 percentage points in the median, but by 19 to 28 in copper, TiN and AuAl₂, and in an earlier test by 38 in VN."}, "notes": ["The spectrum is that of independent particles, without local fields or spin–orbit coupling. The free electrons' damping isn't calculated, but taken as 0.1 eV. The transitions between bands are smeared by 0.1 eV, and their lifetimes, which would smooth peaks and dips, are left out.", "A reflectance is a flat surface's at normal incidence, and the colour is that of its mirror reflection in daylight. They and ε are means over polarisations. The film is free-standing and has that mean ε, and the sunlight is AM1.5G. The sphere is far smaller than the wavelength, and a value for a range is a mean over photon energy.", "These are the figures of the magnetic order that is given, and can change much with that order. The plasma energy and colour can be far off if the moments are false. Its magnetic order, with its orbitals, has less symmetry than the structure, and so adds to any difference between polarisations. Domains, or warmth, would average that part out.", "The lowest plasmon is taken as the first energy at which ε₁ rises through zero with an ε₂ under 2, or under 5 if that zero is sharp. The strongest peak of energy loss can lie far higher. Over 8 eV ε₁ often grazes zero, so the plasmon can be many eV wide, and another zero could have counted. Its energy hasn't been tested against measurement."], "caution": "The crystal's structure or ground state is in some doubt; see the notes after the results.", "values": {"unscreened_plasma_energy_of_free_electrons_eV": 3.85, "least_unscreened_plasma_energy_over_polarisations_eV": 3.54, "polarisation_of_plasmon_and_onset": "across c", "lowest_plasmon_eV": 12.59, "interband_onset_eV": null, "reflectance_percent": {"450 nm": 55, "550 nm": 63, "633 nm": 62, "650 nm": 61}, "permittivity_at_633_nm": {"ε1": -5.2, "ε2": 29}, "interband_ε2": {"0.5 eV": 44, "0.75 eV": 69, "1 eV": 60, "1.25 eV": 46, "1.5 eV": 33, "2 eV": 28, "3 eV": 10, "5 eV": 9.2}, "plasmonic_quality_−ε1/ε2_at_633_nm": 0.18, "colour_CIELAB": {"L*": 83, "a*": -4, "b*": 7, "C*": 8}, "sunlight_absorbed_by_an_opaque_piece_percent": 37, "daylight_through_a_10_nm_film_percent": 18, "width_of_hyperbolic_range_eV": 0.0, "absorption_of_a_small_sphere_in_water_um2_per_um3": {"400 to 700 nm": 15, "700 to 1350 nm": 4.2}, "mean_interband_ε2_from_800_to_2500_nm": 53}, "structure": {"cell": {"a": 4.394, "c": 5.316}, "sites": [["Ti", "2a", 0, 0, 0], ["Pt", "2c", "1/3", "2/3", 0.25], ["Zn", "2d", "1/3", "2/3", 0.75]], "relaxed_in": "r²SCAN", "starting_structure": "a calculated one, made by putting other elements into a structure from the Materials Project or the Crystallography Open Database and relaxing it with the learned potential PET-OMat"}, "ground_state": {"method": "r²SCAN", "program": "dft", "energy_above_hull_meV_per_atom": 36, "magnetic_order": "antiferromagnetic"}, "notes_on_the_results": {"notes": ["The free electrons' plasma energy is 3.85 eV (4.0 across c and 3.5 along c). The plasmon is given for light polarised across c, where the crystal conducts best. That polarisation's ε₁ first rises through zero at 1.57 eV, but with an ε₂ of 23 that is too damped to count as a plasmon. The lowest zero that is sharp, or has little loss, is the plasmon at 12.59 eV.", "Up to 8 eV, the mean ε₂ of the transitions between bands has local peaks of 70 at 0.8 eV, 13 at 3.7 eV and 6.8 at 7.0 eV. For light polarised across c, the ε₂ of the transitions between bands is already over 1 at 0.3 eV, the lowest energy that is looked at, so no onset is given. A clear window, in which it stays under 1 just above the plasmon, is looked for only where the plasmon lies under 5 eV.", "At 633 nm, by axis, ε is 0.59 + 27i across c and −17 + 33i along c. Depending on the polarisation, it reflects 58% across c and 71% along c, a contrast of 14 points by the unrounded values.", "Between 0.5 and 5 eV, a small sphere of it in water absorbs with its most prominent peak at 3.39 eV, where its cross-section for each volume is 31 μm² per μm³ and ε is −2.1 + 7.9i for the polarisation that absorbs most. By 5 eV that cross-section has risen further, to 58. The sphere's plasmon needs ε₁ near −3.5 and a small ε₂.", "From 6.28 eV to 6.90 eV, ε₁ is negative for one polarisation and positive for another, and that is the widest of several such stretches. But to count as hyperbolic it has to be larger in size than ε₂ in both, and no such range is 0.05 eV wide. Within that stretch it comes nearest at 6.72 eV, where ε is 0.63 + 6.6i across c and −3.5 + 3.9i along c.", "The remaining notes are on the crystal's structure and ground state.", "The crystal lies 36 meV per atom above another structure of this formula, one built by analogy with a form of TiNiZn, in space group Cmcm.", "Only some starts reach its moments, and DFT often gives such a metal moments that the real one lacks, so this one's may not be real.", "In its magnetic order, a distortion shifts atoms by up to 0.02 Å, which is averaged out in the structure that is given."]}, "run_times": {"this_property": ["r²SCAN single point with independent-particle optics (12 atoms, 864 k-points, 180 bands, k·p interpolation between the k-points, spin-polarised): 4.0 min on 16 vCPUs (AMD EPYC)."]}}